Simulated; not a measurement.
{"formula": "Ba5SrPd4", "space_group": "C2/m", "property": "electric field gradients and quadrupole couplings", "method": {"name": "r²SCAN", "program": "our DFT code", "known_error": "These runs use our DFT code's usual PAW data, as the ground state did."}, "notes": ["The gradients are for atoms at rest. Vzz is the tensor's principal value of largest size. A coupling is the size of eQVzz/h, for the isotope's tabulated quadrupole moment Q (Stone, IAEA, INDC(NDS)-0833, 2021). A site's number counts its element's sites in the structure's order.", "The gradients are those of the magnetic state, whose order, uneven filling of the orbitals or slight distortion can give a site a gradient or an asymmetry that the structure's symmetry forbids. Where it makes a site's atoms differ, the largest is given. An NQR line leaves out the hyperfine field of that order, which would split it."], "caution": "Some of these results are doubtful; see the notes after them.", "structure": {"cell": {"a": 19.755, "b": 4.57, "c": 9.039, "beta": 104.01}, "sites": [["Ba", "2a", 0, 0, 0], ["Ba", "4i", 0.3357, 0, 0.6472], ["Ba", "4i", 0.3397, 0, 0.1784], ["Sr", "2c", 0, 0, 0.5], ["Pd", "4i", 0.1682, 0, 0.5955], ["Pd", "4i", 0.4996, 0, 0.7509]], "relaxed_in": "r²SCAN", "starting_structure": "a calculated one from the Alexandria database"}, "values": {"sites": {"Ba1": {"Vzz_1e21_V_per_m2": 10.5, "asymmetry": 0.02, "Vzz_axis": "at 89° to its shortest bond (to Pd)", "isotope": "137Ba", "quadrupole_coupling_size_MHz": 60.0, "highest_NQR_line_MHz": 30.0}, "Ba2": {"Vzz_1e21_V_per_m2": -5.86, "asymmetry": 0.31, "Vzz_axis": "along a (towards a neighbouring Pd)", "isotope": "137Ba", "quadrupole_coupling_size_MHz": 33.5, "highest_NQR_line_MHz": 17.0}, "Ba3": {"Vzz_1e21_V_per_m2": 1.81, "asymmetry": 0.11, "Vzz_axis": "at 87° to its shortest bond (to Pd)", "isotope": "137Ba", "quadrupole_coupling_size_MHz": 10.3, "highest_NQR_line_MHz": 5.17}, "Sr": {"Vzz_1e21_V_per_m2": 0.21, "asymmetry": 0.24, "isotope": "87Sr", "quadrupole_coupling_size_MHz": 1.56, "highest_NQR_line_MHz": 0.259}, "Pd1": {"Vzz_1e21_V_per_m2": -4.02, "asymmetry": 0.66, "isotope": "105Pd", "quadrupole_coupling_size_MHz": 64.1, "highest_NQR_line_MHz": 18.0}, "Pd2": {"Vzz_1e21_V_per_m2": 3.55, "asymmetry": 0.02, "isotope": "105Pd", "quadrupole_coupling_size_MHz": 56.7, "highest_NQR_line_MHz": 17.0}}}, "ground_state": {"method": "r²SCAN", "program": "our DFT code", "energy_above_hull_meV_per_atom": 53, "magnetic_order": "ferromagnetic", "kind_of_order_is_decided_in_this_method": false}, "notes_on_the_results": {"notes": ["The gradient at Pd1 and Pd2 is what is left of large parts that cancel. In our repeats of gradients over 0.3 × 10²¹ V/m² that passed our other checks, our DFT code's and VASP's sizes differed by over a quarter at 3 of 36 sites of Pd.", "At Sr, Pd1 and Pd2, a coarser mesh of k-points may change the gradient by up to a quarter, or by 0.04 × 10²¹ V/m² where it is small.", "The remaining notes are on the crystal's structure and ground state.", "The magnetic order is undecided, since no order with opposed spins was tried. DFT often gives a metal weak moments that the real one lacks, so this one's may not be real."]}, "run_times": {"this_property": ["Our DFT code, r²SCAN single point with electric field gradients (10 atoms, 972 k-points, spin-polarised): 4.7 min on 16 vCPUs (Intel Xeon).", "Our DFT code, r²SCAN single point with electric field gradients on a coarser k-mesh as a check (10 atoms, 525 k-points, spin-polarised): 2.3 min on 16 vCPUs (Intel Xeon).", "Together these used 1.8 vCPU-hours."]}}